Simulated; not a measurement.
{"formula": "InPSe2S2", "space_group": "C2", "property": "infrared spectrum", "method": {"name": "r²SCAN+rVV10, from the harmonic vibrations at Γ and the Born charges, with the response to a field in r²SCAN", "program": "dft", "known_error": "In our tests of r²SCAN on 200 measured infrared and Raman lines of 41 crystals, half of the frequencies were within 1.6% and nine in ten within 7%, soft ones worst, but no intensity was compared with a measurement."}, "notes": ["By symmetry, the optical modes are 7A + 8B, seen in both Raman and infrared spectra.", "Only a few kinds of bond are examined in naming a mode's motion, so it may also stretch others.", "The lines are at their harmonic, transverse frequencies. Stability away from Γ wasn't calculated. Intensities are areas, averaged over directions and for a mole of the formula as it's written. A relative one has the largest as 100. Brackets give the direction of the field that is absorbed. Only the main shares of the kinetic energy are given.", "The remaining notes are on the crystal's structure and ground state.", "The gap in r²SCAN+rVV10 is typically 20 to 30% too narrow, by our tests."], "caution": "Some of these results are doubtful; see the notes after them.", "structure": {"cell": {"a": 8.134, "b": 9.265, "c": 5.73, "beta": 133.88}, "sites": [["In", "2a", 0, 0, 0], ["P", "2b", 0, 0.2454, 0.5], ["Se", "4c", 0.1996, 0.3735, 0.4427], ["S", "4c", 0.2303, 0.1308, 0.9217]], "relaxed_in": "r²SCAN+rVV10", "starting_structure": "a calculated one from the Open Quantum Materials Database"}, "values": {"infrared_active_lines": 15, "strongest_line_cm-1": 541, "its_intensity_km_per_mol": 423, "total_intensity_km_per_mol": 1754, "highest_polar_longitudinal_frequency_cm-1": 563, "lines": [{"frequency_cm-1": 55, "symmetry": "B (⊥ b)", "relative_intensity": 2, "raman_active": true, "kinetic_energy": "Se 75%, In 18%", "motion": "turns PSe₂S₂ groups"}, {"frequency_cm-1": 85, "symmetry": "B (⊥ b)", "relative_intensity": 7, "raman_active": true, "kinetic_energy": "S 74%", "motion": "turns PSe₂S₂ groups"}, {"frequency_cm-1": 88, "symmetry": "A (∥ b)", "relative_intensity": 12, "raman_active": true, "kinetic_energy": "Se 62%, In 38%"}, {"frequency_cm-1": 127, "symmetry": "A (∥ b)", "relative_intensity": 15, "raman_active": true, "kinetic_energy": "S 53%, Se 23%, In 21%"}, {"frequency_cm-1": 129, "symmetry": "B (⊥ b)", "relative_intensity": 4, "raman_active": true, "kinetic_energy": "Se 49%, In 36%"}, {"frequency_cm-1": 168, "symmetry": "B (⊥ b)", "relative_intensity": 11, "raman_active": true, "kinetic_energy": "S 48%, In 31%, P 17%"}, {"frequency_cm-1": 180, "symmetry": "A (∥ b)", "relative_intensity": 4, "raman_active": true, "kinetic_energy": "Se 88%"}, {"frequency_cm-1": 202, "symmetry": "A (∥ b)", "relative_intensity": 0, "raman_active": true, "kinetic_energy": "Se 54%, S 38%", "motion": "bends PSe₂S₂ groups"}, {"frequency_cm-1": 235, "symmetry": "B (⊥ b)", "relative_intensity": 26, "raman_active": true, "kinetic_energy": "Se 56%, In 25%", "motion": "stretches In–Se"}, {"frequency_cm-1": 285, "symmetry": "A (∥ b)", "relative_intensity": 25, "raman_active": true, "kinetic_energy": "S 91%", "motion": "bends PSe₂S₂ groups"}, {"frequency_cm-1": 302, "symmetry": "B (⊥ b)", "relative_intensity": 36, "raman_active": true, "kinetic_energy": "S 80%", "motion": "bends PSe₂S₂ groups"}, {"frequency_cm-1": 316, "symmetry": "A (∥ b)", "relative_intensity": 1, "raman_active": true, "kinetic_energy": "S 50%, P 25%, Se 25%", "motion": "stretches P–Se symmetrically"}, {"frequency_cm-1": 440, "symmetry": "B (⊥ b)", "relative_intensity": 73, "raman_active": true, "kinetic_energy": "P 83%, Se 16%", "motion": "stretches P–Se antisymmetrically"}, {"frequency_cm-1": 478, "symmetry": "A (∥ b)", "relative_intensity": 98, "raman_active": true, "kinetic_energy": "P 54%, S 44%", "motion": "stretches P–S symmetrically"}, {"frequency_cm-1": 541, "symmetry": "B (⊥ b)", "relative_intensity": 100, "raman_active": true, "kinetic_energy": "P 61%, S 39%", "motion": "stretches P–S antisymmetrically"}]}, "ground_state": {"method": "r²SCAN+rVV10", "program": "dft", "energy_above_hull_meV_per_atom": 26, "magnetic_order": "none"}, "notes_on_the_results": {"notes": ["The second strongest line, at 478 cm⁻¹, is 98% as strong as the strongest, so a small error could make them change places.", "The Born charges, as means over directions and each element's atoms, are 3.00 for In, 2.75 for P, −1.24 for Se and −1.64 for S. A line's dipole needn't follow from the mean Born charges, since their principal values run from −2.01 to −0.78 for Se and from −2.59 to −1.11 for S."]}, "run_times": {"this_property": ["r²SCAN+rVV10 finite-difference Γ-point phonons with their ground state (6 atoms, 5×5×5 k-mesh): 34 s on 16 vCPUs (AMD EPYC).", "r²SCAN DFPT permittivity and Born charges with their ground state (6 atoms, 5×5×5 k-mesh, further k-points of its own for the field's response): 9 s on 16 vCPUs (AMD EPYC).", "Together these used 11 vCPU-minutes."]}}